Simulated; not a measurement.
{"formula": "Cs2NaCo(CN)6", "space_group": "P2_1/c", "property": "band gap under pressure", "method": {"name": "r²SCAN, from cells of slightly less and more volume with the shape and atoms relaxed, at 0 K", "program": "dft", "known_error": "In our tests of r²SCAN on nine mostly stiff crystals without moments, the gap's dE/d ln V was on average 1.0 eV from the measured one and its dE/dP 7 meV per GPa, though a soft crystal's error per GPa can be many times that."}, "notes": ["The remaining notes are on the crystal's structure and ground state.", "The gap in r²SCAN is typically 20 to 30% too narrow, by our tests.", "r²SCAN puts the magnetic metals Cr, Fe and Co too low in energy beside many of their compounds, so this crystal's energy above the hull may be too high."], "structure": {"cell": {"a": 7.474, "b": 7.702, "c": 13.078, "beta": 124.71}, "sites": [["Cs", "4e", 0.2366, 0.0492, 0.75], ["Na", "2a", 0, 0, 0], ["Co", "2d", 0.5, 0, 0.5], ["C", "4e", 0.2778, 0.1418, 0.479], ["C", "4e", 0.3338, 0.6976, 0.9757], ["C", "4e", 0.3737, 0.0084, 0.3288], ["N", "4e", 0.1388, 0.2295, 0.465], ["N", "4e", 0.2299, 0.6796, 0.4593], ["N", "4e", 0.2956, 0.0158, 0.2225]], "relaxed_in": "r²SCAN", "starting_structure": "a calculated one from the Materials Project"}, "values": {"gap_slope_with_pressure_meV_per_GPa": 53.7, "gap_slope_with_log_volume_eV": -1.17, "least_direct_gap_slope_with_log_volume_eV": -1.17, "hydrostatic_bulk_modulus_GPa": 21.8}, "ground_state": {"method": "r²SCAN", "program": "dft", "energy_above_hull_meV_per_atom": 27, "band_gap_eV": 4.85, "magnetic_order": "none"}, "notes_on_the_results": {"notes": ["With 2% less and more volume (steps of 0.02 in ln V), and the shape and atoms relaxed, the pressure changes by +0.46 and −0.41 GPa, which is a bulk modulus of 21.8 GPa. Each 1% of volume changes a by 0.40%, b by 0.33% and c by 0.31%, and the angles too.", "The r²SCAN gap changes by +24 meV when squeezed and by −23 meV when stretched, so dE/d ln V is −1.17 eV and dE/dP is 53.7 meV per GPa.", "The gap stays direct, so the least direct gap has nearly the same slope."]}, "run_times": {"this_property": ["r²SCAN relaxation in a fixed cell, 9 runs (32 atoms, 72 k-points): from 17 s (3 steps) to 50 s (5 steps) on 16 vCPUs (AMD EPYC), summing to 5.1 min.", "r²SCAN single point with band energies, 3 runs (32 atoms, 18 k-points, bands at 39 k-points): 10 to 18 s each on 16 vCPUs (AMD EPYC), summing to 44 s.", "Together these used 93 vCPU-minutes."]}}